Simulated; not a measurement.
{"formula": "Ti5Ga3", "space_group": "P6_3/mcm", "property": "surface energy and work function", "of": {"face": "(1 0 -1 1)", "termination": "Ti, with Ga at 0.55 Å beneath it as cut"}, "method": {"name": "r²SCAN on a slab", "program": "dft", "known_error": "In our r²SCAN tests on four faces of Fe and Ni, work functions were 0.25 to 1.0 eV too low, and Fe's mean surface energy matched measurement; other magnets' are untested."}, "notes": ["The slab was started in the crystal's magnetic order, and no other was tried at the face.", "The surface stress is rough: in our test on one face of a metal, it went from 0.8 to 1.9 N/m with the mesh and the thickness.", "The moments are sizes, for each element's outermost atoms, however deep those lie. Each is within a sphere whose radius is about 0.4 of its atom's shortest bond, so a change in that bond at the face changes the value by that alone.", "The cut parts a slightly buckled plane of atoms, and a face that ends in the whole plane can have very different values.", "The cut breaks 28.2 Ti–Ga (2.60 to 2.90 Å), 28.2 Ti–Ti (2.65 to 3.23 Å) and 4.7 Ga–Ga (3.10 Å) bonds per nm², for the two new faces together.", "The slab is bare and stoichiometric. A learned potential (PET-OMat) chose its cut and starting positions, from which r²SCAN relaxed it. A reconstruction may have been missed, and no other thickness was tried.", "The remaining notes are on the crystal's structure and ground state.", "A real form can lie above another if it is made at high pressure or temperature. DFT can also misrank two forms, as r²SCAN puts rutile above anatase, and hcp Co above bcc.", "r²SCAN can give a metal moments that are too large, or that the real one lacks, and can choose the wrong order."], "caution": "Some of these results are doubtful; see the notes after them.", "structure": {"cell": {"a": 7.572, "c": 5.303}, "sites": [["Ti", "4d", "1/3", "2/3", 0], ["Ti", "6g", 0.239, 0, 0.25], ["Ga", "6g", 0.6059, 0, 0.25]], "relaxed_in": "r²SCAN", "starting_structure": "a calculated one from the Materials Project", "slab": {"atoms": 48, "thickness_A": 12.4, "surface_cell": {"a": 7.57, "b": 9.24, "gamma": 65.8}}}, "values": {"surface_energy_J_per_m2": 2.0, "work_function_eV": 3.79, "tensile_surface_stress_averaged_over_directions_N_per_m": 0.5, "outer_atoms_move_out_from_slab_middle_A": {"Ti": -0.56}, "moment_within_spheres_of_topmost_atoms_μB": {"Ti": 1.3}, "their_moment_within_spheres_in_the_crystal_μB": {"Ti": 0.15}}, "ground_state": {"method": "r²SCAN", "program": "dft", "energy_above_hull_meV_per_atom": 26, "magnetic_order": "ferromagnetic"}, "notes_on_the_results": {"notes": ["Those differ slightly, which adds to the error of any difference between the runs, and can by itself fail a check.", "Another cut of this face gives 1.99 J/m².", "The remaining notes are on the crystal's structure and ground state.", "The crystal lies 26 meV per atom above another structure of this formula, one from the Materials Project in space group I4/mcm."]}, "run_times": {"this_property": ["The learned potential PET-OMat, first guess at the structure, which DFT may not use (16 atoms): 9 s on 4 vCPUs (AMD EPYC).", "The learned potential PET-OMat, screening and relaxations of candidate slabs, 4 runs (at most 96 atoms): from 33 s (1 face) to 4.5 min (11 faces) on 16 vCPUs, summing to 8.1 min.", "r²SCAN relaxation in a fixed cell, 5 runs (spin-polarised, cell with vacuum): from 43 s (32 atoms, 25 k-points, 5 steps) to 3.9 min (48 atoms, 20 k-points, 6 steps) on 16 vCPUs (AMD EPYC), summing to 11 min.", "r²SCAN single point, 9 runs (spin-polarised): from 25 s (16 atoms, 832 k-points) to 4.7 min (48 atoms, 48 k-points, cell with vacuum) on 16 vCPUs (AMD EPYC), summing to 20 min.", "r²SCAN relaxation in a fixed cell, with its SCF unconverged (32 atoms, 35 k-points, spin-polarised, cell with vacuum): 12 min on 16 vCPUs (AMD EPYC).", "r²SCAN relaxation in a fixed cell (32 atoms, 35 k-points, spin-polarised, cell with vacuum, 4 steps): 33 min on 32 vCPUs (AMD EPYC).", "Together these used 31 vCPU-hours.", "These runs were for 6 cuts of its faces together."]}}